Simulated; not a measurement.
{"formula": "TaW3", "space_group": "P4/mmm", "property": "electron–phonon coupling and superconductivity", "method": {"name": "Harmonic phonons and their coupling to the electrons by linear response in PBEsol, with spin–orbit coupling, and then the isotropic Eliashberg equations, with an assumed μ* of 0.13, the conventional value (arXiv:cond-mat/9604124), which we take at the phonons' root mean square energy", "program": "dft", "known_error": "In our tests on 11 heavy superconductors it gave 0.4 to 3.4 times the measured transition temperatures, and typically 0.8 times."}, "notes": ["The mesh of phonons stands for a supercell 11 Å wide. The electrons' smearing of 0.4 eV, with which the phonons were calculated, can hide a weak charge-density wave. For the sums over the Fermi surface, the phonons and their coupling were interpolated onto a much denser mesh.", "A transition temperature of zero means that none was found down to 0.1 K.", "It's in PBEsol since we don't run r²SCAN's linear response with spin–orbit coupling."], "caution": "Some of these results are doubtful; see the notes after them.", "structure": {"cell": {"a": 4.518, "c": 3.197}, "sites": [["Ta", "1a", 0, 0, 0], ["W", "1c", 0.5, 0.5, 0], ["W", "2e", 0, 0.5, 0.5]], "relaxed_in": "r²SCAN", "starting_structure": "a calculated one from the Alexandria database"}, "values": {"electron_phonon_coupling_lambda": 0.18, "lambda_by_the_element_that_moves": {"Ta": 0.04, "W": 0.13}, "three_lowest_branches_share_of_lambda_percent": 27, "most_strongly_coupled_share_of_the_zone_that_gives_half_of_lambda_percent": 33, "superconducting_temperature_K": 0.0, "superconducting_temperature_at_other_mu_star_K": {"0.10": 0, "0.16": 0}, "superconducting_temperature_anisotropic_K": 0.0, "sommerfeld_coefficient_with_phonon_enhancement_mJ_per_K2_per_mol_of_formula_units": 4.3, "states_of_both_spins_at_fermi_level_per_eV_per_atom": 0.39, "plasma_energy_eV": 6.6, "root_mean_square_fermi_speed_1e6_m_per_s": 0.83, "coupling_weighted_logarithmic_mean_phonon_energy_meV": 18, "coupling_weighted_root_mean_square_phonon_energy_meV": 20, "lambda_times_mean_square_phonon_energy_meV2": 72, "phonon_energy_below_which_half_of_lambda_lies_meV": 20, "highest_phonon_energy_meV": 27}, "ground_state": {"method": "r²SCAN", "program": "dft", "energy_above_hull_meV_per_atom": 8, "magnetic_order": "none"}, "notes_on_the_results": {"notes": ["The values aren't for the structure given, but for the one to which it relaxes again in PBEsol without spin–orbit coupling, where its volume is 1.5% smaller.", "With an eighth of the points on the mesh for the Fermi surface, λ comes out 1% higher. The full mesh's density of states is within 3% of the converged one. The phonons' own mesh wasn't refined."]}, "run_times": {"this_property": ["PBEsol single point (4 atoms, 175 k-points): 4 s on 4 vCPUs (AMD EPYC).", "PBEsol relaxation, 2 runs (4 atoms, 5 steps): 7 s (512 k-points) and 17 s (3,328 k-points) on 4 vCPUs (AMD EPYC).", "PBEsol+SOC DFPT electron–phonon coupling with its ground state, Boltzmann resistivity and Eliashberg equations (4 atoms, 432 k-points, 16-point q-mesh, 8,192-point fine k- and q-mesh): 12 min on 60 vCPUs (Intel Xeon).", "Together these used 12 vCPU-hours."]}}